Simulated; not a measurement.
{"material": "amorphous HfSiO₄", "defect": "interstitial H", "method": "These results are calculated by density functional theory, in the hybrid HSE06 unless a key names another functional. The film is modelled by 6 periodic cells, with no surface, which were chosen from 8 for a low energy, a wide gap and few dangling bonds. First the learned potential PET-MAD-S 1.6 quenched them from the melt at about 70 K/ps, with springs to keep hot anions from pairing. r²SCAN then aged each by keeping whichever of over 100 local disturbances lowered it, and r²SCAN+rVV10 relaxed it to zero stress. Plain r²SCAN then relaxed its atoms once more. Each site is a random hollow of a cell. The film only relaxes about the defect, and isn't melted or annealed with it, so an impurity that was there during growth may be bonded otherwise. The search can move the defect by a bond or more, and to another place at each charge. Our plane-wave PAW DFT code relaxed each charge at fixed volume and spin, first in r²SCAN (500 eV) from distorted starts and from the neighbouring charges' structures, and then in HSE06 (450 eV) from the best of those, at Γ. Spin–orbit coupling and zero-point motion are left out. Charged cells have Kumagai and Oba's correction, and vertical levels that of Gake et al., both in our own code, with the film's dielectric constants from perturbation theory in r²SCAN, at Γ in one to three of its cells.", "known_error": "In our tests, mostly on vacancies, H and main-group guests in oxides and nitrides, a site's thermodynamic level in HSE06 moved by 0.05 eV in VASP at the same structures (root mean square), by 0.2 in a cell four times as large, and by 0.2 with 60% more starts, which moved a mean of six sites by 0.1. Most hardly moved, and a few by 1 eV or more. Those starts moved HSE06's vertical levels by 0.4 eV, and formation energies in both HSE06 and r²SCAN by 0.2, apart from two sites in Si₃N₄. Where we compared them, HSE06's gaps of such cells lay from about 1.5 eV under measured ones (SiO₂ and AlN) to about 1 over (Nb₂O₅), so whether a level near an edge is in a real film's gap isn't settled.", "check_against_measurements": "In HSE06, eleven vertical levels in amorphous oxides were 0.9 eV from measured absorption, photoemission and detrapping energies (root mean square), which misses our bar of 0.6, though an absorption also has the attraction that these leave out. The error in a change was 1.2 eV, against 2.1 for predicting none. HSE06's thermodynamic levels in two silicate glasses failed against redox potentials in melts: under 80% of pairs were in order, and changes were worse than predicting none. A melt compensates each charge and these cells don't, and the errors follow the defect's charge, by about 1 eV for each unit.", "definitions": "A level is the Fermi level at which two relaxed charges are equal in energy, whatever barrier lies between them. A vertical level keeps the atoms of its first charge, and has no attraction between electron and hole. Each method's edges are its own highest filled and lowest empty levels of the same cell with nothing added. They can be tail states, and they and the film's own traps can lie on the miscoordinated atoms that a fast quench leaves. U is the level at which a charge gains an electron less that at which it loses one. It is given only at sites where every carrier is on or beside the defect, so its mean needn't be the difference of the mean levels. A carrier counts as spread if under about half of it lies in a sphere of 15 atoms' volume. So small a cell can't hold a shallow, hydrogen-like state. A state with no unpaired electron is spin-restricted. Each method has its own state of each charge, which is the lowest that it found, except that one with a spread carrier has to be 0.7 eV lower to count, and one with a carrier trapped elsewhere 0.5 eV. Charges that weren't tried can be lower, as the film itself can trap further carriers. A bond is any contact within 0.45 Å of the covalent radii's sum that no third atom bridges at over 80°. Formation energies have the Fermi level at the method's own valence edge, and exchange atoms with H₂ molecules. They leave out what the glass itself gained, where undoing the defect shows a gain. An atom's spin or share is that in its Voronoi cell.", "charges_tried": ["+1", "0", "−1"], "site": "5 of 12", "place_angstrom": [5.47, 0.06, 5.39], "the_host_cells_atoms_by_number_of_bonds_in_r2scan": {"Hf": {"5": 5, "6": 9, "7": 4}, "O": {"2": 40, "3": 29, "4": 3}, "Si": {"4": 18}}, "structure_before_relaxing_made_from_the_r2scan_host": {"lattice_angstrom": [[11.917, 0.089, -0.048], [0.1, 10.959, -0.023], [-0.044, -0.022, 11.707]], "positions_angstrom": {"Hf1": [8.77, 1.28, 11.3], "Hf2": [3.52, 7.93, 1.06], "Hf3": [5.63, 10.28, 0.23], "Hf4": [7.26, 10.35, 9.0], "Hf5": [11.68, 1.98, 4.82], "Hf6": [3.83, 9.63, 4.35], "Hf7": [6.43, 8.06, 6.2], "Hf8": [4.87, 8.41, 9.19], "Hf9": [7.52, 6.52, 8.94], "Hf10": [10.15, 3.34, 2.2], "Hf11": [7.11, 8.44, 2.9], "Hf12": [7.24, 3.29, 9.19], "Hf13": [11.33, 5.19, 5.19], "Hf14": [0.29, 3.2, 10.49], "Hf15": [1.76, 10.79, 9.39], "Hf16": [8.92, 8.49, 11.28], "Hf17": [0.06, 0.48, 0.44], "Hf18": [10.35, 4.05, 7.98], "O19": [3.36, 3.97, 8.41], "O20": [3.06, 6.53, 9.05], "O21": [10.43, 0.71, 10.25], "O22": [10.52, 1.32, 3.08], "O23": [12.01, 10.23, 8.63], "O24": [5.75, 6.94, 8.07], "O25": [9.33, 9.65, 9.22], "O26": [10.73, 4.71, 10.14], "O27": [1.11, 6.04, 4.98], "O28": [8.04, 8.33, 4.79], "O29": [8.25, 10.84, 2.82], "O30": [1.53, 7.56, 7.08], "O31": [10.36, 8.79, 5.96], "O32": [9.82, 6.41, 4.9], "O33": [5.85, 2.89, 10.71], "O34": [8.52, 4.91, 8.46], "O35": [10.9, 3.3, 6.06], "O36": [6.68, 6.6, 2.67], "O37": [0.69, 7.6, 9.62], "O38": [2.1, 0.93, 7.92], "O39": [6.04, 6.36, 5.38], "O40": [10.88, 8.17, 11.49], "O41": [10.05, 0.55, 7.5], "O42": [5.52, 9.01, 1.8], "O43": [1.62, 1.9, 5.44], "O44": [7.21, 8.32, 9.88], "O45": [6.12, 0.85, 1.35], "O46": [4.07, 4.96, 10.86], "O47": [11.17, 2.48, 0.46], "O48": [8.79, 6.39, 10.75], "O49": [5.72, 9.12, 4.58], "O50": [7.51, 0.25, 7.24], "O51": [1.34, 0.48, 1.91], "O52": [11.59, 3.72, 3.56], "O53": [8.39, 8.41, 1.4], "O54": [8.7, 1.75, 5.4], "O55": [8.72, 2.66, 7.79], "O56": [5.89, 9.38, 7.68], "O57": [8.45, 2.06, 1.49], "O58": [3.17, 10.62, 5.87], "O59": [5.26, 4.59, 3.55], "O60": [1.71, 7.49, 0.34], "O61": [3.64, 10.64, 0.53], "O62": [10.53, 9.63, 3.43], "O63": [11.61, 11.06, 5.31], "O64": [3.98, 2.03, 6.62], "O65": [7.8, 10.4, 11.31], "O66": [11.17, 5.58, 7.12], "O67": [5.84, 3.29, 7.88], "O68": [8.3, 7.44, 7.07], "O69": [1.64, 4.57, 10.28], "O70": [4.63, 8.21, 11.17], "O71": [11.74, 2.81, 8.69], "O72": [3.7, 0.37, 3.22], "O73": [0.91, 9.76, 11.18], "O74": [3.19, 7.84, 5.03], "O75": [5.96, 4.7, 0.99], "O76": [5.39, 10.35, 9.91], "O77": [4.39, 4.5, 6.05], "O78": [10.21, 10.81, 1.0], "O79": [7.63, 1.3, 9.68], "O80": [8.87, 3.71, 3.67], "O81": [2.84, 9.01, 8.9], "O82": [6.82, 2.05, 3.62], "O83": [2.78, 9.19, 2.49], "O84": [6.51, 5.19, 10.09], "O85": [8.66, 3.46, 10.85], "O86": [9.91, 4.9, 1.0], "O87": [6.94, 3.88, 5.46], "O88": [0.75, 8.63, 4.77], "O89": [1.23, 1.33, 10.74], "O90": [4.13, 6.35, 1.94], "Si91": [8.7, 1.27, 6.96], "Si92": [7.29, 1.24, 2.34], "Si93": [7.84, 2.89, 4.58], "Si94": [0.51, 8.15, 11.15], "Si95": [2.66, 1.13, 6.41], "Si96": [5.55, 4.38, 11.16], "Si97": [5.65, 4.84, 5.11], "Si98": [10.5, 10.73, 8.84], "Si99": [9.23, 7.66, 5.71], "Si100": [9.9, 10.86, 2.62], "Si101": [9.46, 4.92, 11.15], "Si102": [11.31, 9.56, 4.89], "Si103": [1.93, 7.63, 8.61], "Si104": [4.38, 3.44, 7.26], "Si105": [5.5, 5.56, 2.29], "Si106": [2.92, 10.8, 1.99], "Si107": [3.04, 4.97, 9.63], "Si108": [1.69, 7.47, 5.45], "H109": [5.47, 0.06, 5.39]}}, "gap_in_hse06_ev": 5.92, "gap_in_r2scan_ev": 4.71, "levels": [{"charges": "+1/0", "above_valence_edge_in_hse06_ev": 4.61, "below_conduction_edge_in_hse06_ev": 1.31, "above_valence_edge_in_r2scan_ev": 3.73, "notes_on_hse06": ["Here a carrier lies mainly on the film's atoms beyond the defect's first neighbours at charge 0, in a trap that the film has anyway or that the defect made."]}, {"charges": "0/−1", "above_valence_edge_in_hse06_ev": 3.05, "below_conduction_edge_in_hse06_ev": 2.87, "above_valence_edge_in_r2scan_ev": 2.15, "notes_on_hse06": ["Here a carrier lies mainly on the film's atoms beyond the defect's first neighbours at charge 0, in a trap that the film has anyway or that the defect made."]}, {"charges": "+1/−1", "above_valence_edge_in_hse06_ev": 3.83, "below_conduction_edge_in_hse06_ev": 2.09, "above_valence_edge_in_r2scan_ev": 2.94}], "vertical_levels": [{"from_charge": "−1", "to_charge": "0", "above_valence_edge_in_hse06_ev": 0.29, "below_conduction_edge_in_hse06_ev": 5.63}], "states_in_hse06": [{"charge": "+1", "unpaired_electrons": 0, "carriers": "on or beside the defect", "lowest_of_the_charges_tried_at_fermi_levels": "below 3.83 eV", "formation_energy_in_hse06_ev": -3.43, "formation_energy_in_r2scan_ev": -2.54, "correction_included_in_hse06_ev": 0.18, "bonds_of_the_added_H": "O at 0.97 Å", "unpaired_electrons_tried_in_either_method": [0], "starts": {"HSE06": 1, "r²SCAN": 22}, "largest_force_ev_per_angstrom": 0.014, "relaxed_positions_of_atoms_that_moved_over_0.15_angstrom": {"Hf4": [7.34, 10.39, 9.14], "O56": [5.61, 9.43, 7.49], "O58": [3.37, 10.64, 5.91], "H109": [5.16, -0.69, 7.17]}}, {"charge": "0", "unpaired_electrons": 1, "carriers": "some trapped elsewhere in the film", "formation_energy_in_hse06_ev": 1.18, "formation_energy_in_r2scan_ev": 1.19, "bonds_of_the_added_H": "O at 0.98 Å", "atoms_with_most_spin": [{"atom": "Hf4", "spin": 0.28, "from_the_added_atom_angstrom": 4.1, "bonds": "O at 2.02, O at 2.06, O at 2.08, O at 2.15, O at 2.18, O at 2.22 Å"}, {"atom": "Hf8", "spin": 0.23, "from_the_added_atom_angstrom": 2.8, "bonds": "O at 2.03, O at 2.03, O at 2.07, O at 2.10, O at 2.20, O at 2.53, O at 2.79 Å"}], "other_minima": [{"uncorrected_energy_over_this_in_hse06_ev": 0.59, "unpaired_electrons": 1}, {"uncorrected_energy_over_this_in_hse06_ev": 0.7, "unpaired_electrons": 1, "carriers": "on or beside the defect"}], "unpaired_electrons_tried_in_either_method": [1], "starts": {"HSE06": 3, "r²SCAN": 26}, "largest_force_ev_per_angstrom": 0.026, "relaxed_positions_of_atoms_that_moved_over_0.15_angstrom": {"Hf4": [7.44, 10.29, 9.16], "O24": [5.88, 7.05, 8.08], "O25": [9.45, 9.56, 9.3], "O44": [7.3, 8.29, 10.02], "O50": [7.41, 0.12, 7.32], "O54": [8.53, 1.66, 5.45], "O56": [4.77, 9.11, 7.12], "O61": [3.68, 10.78, 0.45], "O74": [3.11, 7.85, 4.86], "Si91": [8.58, 1.19, 7.0], "H109": [4.05, -1.16, 6.81]}}, {"charge": "−1", "unpaired_electrons": 0, "lowest_of_the_charges_tried_at_fermi_levels": "above 3.83 eV", "formation_energy_in_hse06_ev": 4.23, "formation_energy_in_r2scan_ev": 3.34, "correction_included_in_hse06_ev": 0.14, "bonds_of_the_added_H": "Hf at 2.05, Hf at 2.07 Å", "unpaired_electrons_tried_in_either_method": [0], "starts": {"HSE06": 1, "r²SCAN": 15}, "largest_force_ev_per_angstrom": 0.04, "relaxed_positions_of_atoms_that_moved_over_0.15_angstrom": {"Hf7": [6.25, 8.01, 6.23], "Hf8": [4.84, 8.52, 8.96], "O24": [5.8, 6.91, 8.21], "O44": [7.38, 8.36, 9.99], "O50": [7.5, 0.4, 7.31], "O56": [6.25, 9.36, 7.74], "O70": [4.58, 8.29, 11.01], "O74": [3.02, 7.77, 4.8], "H109": [4.26, -2.66, 6.98]}}]}